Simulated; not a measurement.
{"formula": "Sc5Ru4Sn", "space_group": "P4/mmm", "property": "electric field gradients and quadrupole couplings", "method": {"name": "r²SCAN", "program": "dft", "known_error": "In our tests on 74 crystals, 83 quadrupole couplings of various elements lay typically 10% from the measured ones, and within 25% four times in five, though small ones can be far off."}, "notes": ["The gradients are for atoms at rest. Vzz is the tensor's principal value of largest size. A coupling is the size of eQVzz/h, for the isotope's tabulated quadrupole moment Q (Stone, IAEA, INDC(NDS)-0833, 2021). A site's number counts its element's sites in the structure's order.", "Spin–orbit coupling is left out, which can move the gradients at and beside Sn. In our tests it moved some heavy elements' by next to nothing, and Bi's in Bi₂Se₃ by over half."], "caution": "Some of these results are doubtful; see the notes after them.", "structure": {"cell": {"a": 3.252, "c": 16.542}, "sites": [["Sc", "1a", 0, 0, 0], ["Sc", "2g", 0, 0, 0.1891], ["Sc", "2g", 0, 0, 0.3748], ["Ru", "2h", 0.5, 0.5, 0.0967], ["Ru", "2h", 0.5, 0.5, 0.2902], ["Sn", "1d", 0.5, 0.5, 0.5]], "relaxed_in": "r²SCAN", "starting_structure": "a calculated one from the Open Quantum Materials Database"}, "values": {"sites": {"Sc1": {"Vzz_1e21_V_per_m2": 0.65, "asymmetry": 0.0, "Vzz_axis": "along c (towards a neighbouring Sc)", "isotope": "45Sc", "quadrupole_coupling_size_MHz": 3.43, "highest_NQR_line_MHz": 0.736}, "Sc2": {"Vzz_1e21_V_per_m2": 0.2, "asymmetry": 0.0, "Vzz_axis": "along c (towards a neighbouring Sc)", "isotope": "45Sc", "quadrupole_coupling_size_MHz": 1.07, "highest_NQR_line_MHz": 0.229}, "Sc3": {"Vzz_1e21_V_per_m2": 1.72, "asymmetry": 0.0, "Vzz_axis": "along c", "isotope": "45Sc", "quadrupole_coupling_size_MHz": 9.17, "highest_NQR_line_MHz": 1.96}, "Ru1": {"Vzz_1e21_V_per_m2": -2.93, "asymmetry": 0.0, "isotope": "101Ru", "quadrupole_coupling_size_MHz": 32.6, "highest_NQR_line_MHz": 9.79}, "Ru2": {"Vzz_1e21_V_per_m2": 4.55, "asymmetry": 0.0, "isotope": "101Ru", "quadrupole_coupling_size_MHz": 50.6, "highest_NQR_line_MHz": 15.2}, "Sn": {"Vzz_1e21_V_per_m2": -10.3, "asymmetry": 0.0}}}, "ground_state": {"method": "r²SCAN", "program": "dft", "energy_above_hull_meV_per_atom": 16, "magnetic_order": "none"}, "notes_on_the_results": {"notes": ["At Ru1, Ru2 and Sn, a coarser mesh of k-points may change the gradient by up to a quarter, or by 0.04 × 10²¹ V/m² where it is small."]}, "run_times": {"this_property": ["r²SCAN single point with electric field gradients, 2 runs (10 atoms): 11 s (1,176 k-points) and 17 s (2,352 k-points) on 16 vCPUs (AMD EPYC)."]}}